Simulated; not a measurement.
{"series": "interstitial O in a stack of amorphous HfO₂ on monolayer MoS₂, by its depth at interface 2, monolayer MoS₂ over amorphous HfO₂", "what_changes": "its depth, and with it the local bonds and strain, and the potential of any built-in field, which in a glass is an accident of this small cell", "about": "These values are gathered from the members' own records, and the series may have further members that aren't given here. A pair of members is compared in the methods that have both. The methods disagree on it if two put it in opposite orders, each by more than any stated margin, and it's otherwise too close to tell if one is within that margin. Signs are counted likewise. A percentage is null where the mean size is within the margin. Agreement between methods doesn't show that they're right.", "quantities": [{"quantity": "the formation energy of charge 0, in eV, with atoms exchanged with their elements", "methods_and_checks": ["Plane-wave PAW DFT, with waves that fade out about a cutoff of 510 eV and end at 561, the one k-point (¼, ¼, ¼) and 0.01 eV of Gaussian smearing. The meta-GGA r²SCAN and the screened hybrid HSE06 each relaxed all the atoms, at a fixed lattice. In this stack r²SCAN has rVV10 and HSE06 has D3(BJ), and the others have no dispersion. In the model that corrects for periodic images, the sheet has its bulk crystal's permittivities over one layer's spacing, and a further 0.6 Å of vacuum, with smoothed edges, parts it from the insulator on each side. That width was fitted to the far atoms' potentials in 58 charged states of such stacks with glasses, and in five with h-BN. Each cell is a periodic stack of 200 to 350 atoms or so, and a charge's images are corrected for in a model of layered dielectrics. Each charge has the lowest form that a search found near that site with the charge kept at the defect. Where a level lies outside the stack's gap, one of its charges is only metastable, and may lie several eV over a form that gives its carrier to the bands. A layer's band edges are calculated apart, in the same functional on a k-mesh, and lined up by the potential at its inner atoms. They are the bulk material's, and lack a thin layer's confinement, though a monolayer's are those of the lone sheet. A crystal's have r²SCAN's shift from spin–orbit coupling, which nothing else has, and a glass's lie in the tails of its bands. Against 10 measured levels of dangling bonds at Si and SiC under SiO₂, HSE06 was 0.58 eV off on average (28% of the gap). That failed our check, as it did no better between like cases than predicting no change. On Si its +1/0 levels were on average 0.31 eV too low (28%), and its 0/−1 levels 0.13 eV too high (12%). Against 46 measured levels of main-group defects in bulk crystals, placed in the middle of such stacks' channels, HSE06 gave a value for 43, and was 0.13 eV off on average (7% of the gap). That missed our marks, but beat predicting no change between like cases. Against 24 measured levels of transition metals placed likewise, HSE06 was 0.18 eV off on average (13% of the gap). That passed our check. Against 9 measured levels in insulators, which are less surely assigned, HSE06 gave a value for 7, and was 0.54 eV off on average (8% of the insulator's calculated gap), mostly too low. That missed our marks, but beat predicting no change between like cases. Against 36 measured valence offsets at insulators, HSE06 was 0.73 eV off on average (36% of their size), mostly too low. That missed our marks, but beat predicting no change between like cases. HSE06's isotropic hyperfine couplings were a median of 22% from 9 measured ones. That missed our marks, but beat predicting no change between like cases."], "members": [{"member": "5.5 Å into the amorphous HfO₂ from interface 1, monolayer MoS₂ under amorphous HfO₂ (started beside O188)", "note": "Its own record counts from the other face of monolayer MoS₂, whose edge differs by +0.00 eV in HSE06. In charge 0 the atoms ended in different forms in HSE06 and r²SCAN, so part of their difference is one of structure. In HSE06's charge −1 and −2 the stack has rebonded well beyond the defect, and an atom over 5 Å away has moved by over 1 Å. Its energy and levels include that rearrangement. In HSE06's charge −1 and −2 the added atom has displaced one of the stack's own, which leaves O153 as the interstitial. ", "HSE06": 0.93, "HISS": 1.09, "r²SCAN": 0.79}, {"member": "0.0 Å into the monolayer MoS₂ from interface 2, monolayer MoS₂ over amorphous HfO₂ (started beside O146)", "note": "In HSE06's charge 0, −1 and −2 the stack has rebonded well beyond the defect, and an atom over 5 Å away has moved by over 1 Å. Its energy and levels include that rearrangement. In HSE06's charge 0 and −1 the whole sheet has slid along the film, as only so small a cell allows. That is in its energy. A cell of twice the area moves HSE06's energy of charge −2 by +0.22 eV, so the values aren't converged to better than that. In HSE06's charge 0 and −1 the atoms that have moved or rebonded reach nearly or right across the cell, so that form may need its own periodic images. ", "HSE06": -0.95, "HISS": -0.67}, {"member": "0.0 Å into the monolayer MoS₂ from interface 2, monolayer MoS₂ over amorphous HfO₂ (started beside S14)", "note": "In HSE06's charge 0, −1 and −2 the stack has rebonded well beyond the defect, and an atom over 5 Å away has moved by over 1 Å. Its energy and levels include that rearrangement. In HSE06's charge 0 and −1 the whole sheet has slid along the film, as only so small a cell allows. That is in its energy. A cell of twice the area moves HSE06's energy of charge −2 by +0.22 eV, so the values aren't converged to better than that. In HSE06's charge 0 and −1 the atoms that have moved or rebonded reach nearly or right across the cell, so that form may need its own periodic images. ", "HSE06": -0.95, "HISS": -0.67}, {"member": "0.1 Å into the monolayer MoS₂ from interface 2, monolayer MoS₂ over amorphous HfO₂ (started beside O135)", "note": "In charge 0 the atoms ended in different forms in HSE06 and r²SCAN, so part of their difference is one of structure. In HSE06's charge +1 and 0 the whole sheet has slid along the film, as only so small a cell allows. That is in its energy. In HSE06's charge −2 one of the stack's own H atoms has left its bond (O97–H198), which makes another defect. Its energy and levels include that reaction. In HSE06's charge +2, +1 and 0 the added atom has displaced one of the stack's own, which leaves O136 as the interstitial. In HSE06's charge −2 the added atom has pushed one of the stack's own over 2 Å away. The place given is the added atom's, and the trap may lie several Å from it.", "HISS": -0.6}, {"member": "0.2 Å into the monolayer MoS₂ from interface 2, monolayer MoS₂ over amorphous HfO₂ (started beside O149)", "note": "In HSE06's charge −2 one of the stack's own H atoms has left its bond (O97–H198), which makes another defect. Its energy and levels include that reaction.", "HSE06": -0.7, "HISS": -0.51}]}, {"quantity": "the level +1/0, in eV over the valence edge of monolayer MoS₂", "methods_and_checks": ["Plane-wave PAW DFT, with waves that fade out about a cutoff of 510 eV and end at 561, the one k-point (¼, ¼, ¼) and 0.01 eV of Gaussian smearing. The meta-GGA r²SCAN and the screened hybrid HSE06 each relaxed all the atoms, at a fixed lattice. In this stack r²SCAN has rVV10 and HSE06 has D3(BJ), and the others have no dispersion. In the model that corrects for periodic images, the sheet has its bulk crystal's permittivities over one layer's spacing, and a further 0.6 Å of vacuum, with smoothed edges, parts it from the insulator on each side. That width was fitted to the far atoms' potentials in 58 charged states of such stacks with glasses, and in five with h-BN. Each cell is a periodic stack of 200 to 350 atoms or so, and a charge's images are corrected for in a model of layered dielectrics. Each charge has the lowest form that a search found near that site with the charge kept at the defect. Where a level lies outside the stack's gap, one of its charges is only metastable, and may lie several eV over a form that gives its carrier to the bands. A layer's band edges are calculated apart, in the same functional on a k-mesh, and lined up by the potential at its inner atoms. They are the bulk material's, and lack a thin layer's confinement, though a monolayer's are those of the lone sheet. A crystal's have r²SCAN's shift from spin–orbit coupling, which nothing else has, and a glass's lie in the tails of its bands. Against 10 measured levels of dangling bonds at Si and SiC under SiO₂, HSE06 was 0.58 eV off on average (28% of the gap). That failed our check, as it did no better between like cases than predicting no change. On Si its +1/0 levels were on average 0.31 eV too low (28%), and its 0/−1 levels 0.13 eV too high (12%). Against 46 measured levels of main-group defects in bulk crystals, placed in the middle of such stacks' channels, HSE06 gave a value for 43, and was 0.13 eV off on average (7% of the gap). That missed our marks, but beat predicting no change between like cases. Against 24 measured levels of transition metals placed likewise, HSE06 was 0.18 eV off on average (13% of the gap). That passed our check. Against 9 measured levels in insulators, which are less surely assigned, HSE06 gave a value for 7, and was 0.54 eV off on average (8% of the insulator's calculated gap), mostly too low. That missed our marks, but beat predicting no change between like cases. Against 36 measured valence offsets at insulators, HSE06 was 0.73 eV off on average (36% of their size), mostly too low. That missed our marks, but beat predicting no change between like cases. HSE06's isotropic hyperfine couplings were a median of 22% from 9 measured ones. That missed our marks, but beat predicting no change between like cases."], "members": [{"member": "in charge +1, 5.5 Å into the amorphous HfO₂ from interface 1, monolayer MoS₂ under amorphous HfO₂; in charge 0, 5.5 Å into the amorphous HfO₂ from interface 1, monolayer MoS₂ under amorphous HfO₂ (started beside O188)", "note": "Its own record counts from the other face of monolayer MoS₂, whose edge differs by +0.00 eV in HSE06. In charge 0 the atoms ended in different forms in HSE06 and r²SCAN, so part of their difference is one of structure. In HSE06's charge −1 and −2 the stack has rebonded well beyond the defect, and an atom over 5 Å away has moved by over 1 Å. Its energy and levels include that rearrangement. In HSE06's charge −1 and −2 the added atom has displaced one of the stack's own, which leaves O153 as the interstitial. ", "HSE06": -0.05, "HISS": -0.07, "r²SCAN": -0.22}, {"member": "in charge +1, 0.1 Å into the monolayer MoS₂ from interface 2, monolayer MoS₂ over amorphous HfO₂; in charge 0, 0.1 Å into the monolayer MoS₂ from interface 2, monolayer MoS₂ over amorphous HfO₂ (started beside O135)", "note": "In HSE06 these two charges are never the lowest together. In charge 0 the atoms ended in different forms in HSE06 and r²SCAN, so part of their difference is one of structure. In HSE06's charge +1 and 0 the whole sheet has slid along the film, as only so small a cell allows. That is in its energy. In HSE06's charge −2 one of the stack's own H atoms has left its bond (O97–H198), which makes another defect. Its energy and levels include that reaction. In HSE06's charge +2, +1 and 0 the added atom has displaced one of the stack's own, which leaves O136 as the interstitial. In HSE06's charge −2 the added atom has pushed one of the stack's own over 2 Å away. The place given is the added atom's, and the trap may lie several Å from it.", "HSE06": 0.11, "HISS": 0.13}]}, {"quantity": "the formation energy of charge +1, in eV, with atoms exchanged with their elements and the Fermi level at the valence edge of monolayer MoS₂", "methods_and_checks": ["Plane-wave PAW DFT, with waves that fade out about a cutoff of 510 eV and end at 561, the one k-point (¼, ¼, ¼) and 0.01 eV of Gaussian smearing. The meta-GGA r²SCAN and the screened hybrid HSE06 each relaxed all the atoms, at a fixed lattice. In this stack r²SCAN has rVV10 and HSE06 has D3(BJ), and the others have no dispersion. In the model that corrects for periodic images, the sheet has its bulk crystal's permittivities over one layer's spacing, and a further 0.6 Å of vacuum, with smoothed edges, parts it from the insulator on each side. That width was fitted to the far atoms' potentials in 58 charged states of such stacks with glasses, and in five with h-BN. Each cell is a periodic stack of 200 to 350 atoms or so, and a charge's images are corrected for in a model of layered dielectrics. Each charge has the lowest form that a search found near that site with the charge kept at the defect. Where a level lies outside the stack's gap, one of its charges is only metastable, and may lie several eV over a form that gives its carrier to the bands. A layer's band edges are calculated apart, in the same functional on a k-mesh, and lined up by the potential at its inner atoms. They are the bulk material's, and lack a thin layer's confinement, though a monolayer's are those of the lone sheet. A crystal's have r²SCAN's shift from spin–orbit coupling, which nothing else has, and a glass's lie in the tails of its bands. Against 10 measured levels of dangling bonds at Si and SiC under SiO₂, HSE06 was 0.58 eV off on average (28% of the gap). That failed our check, as it did no better between like cases than predicting no change. On Si its +1/0 levels were on average 0.31 eV too low (28%), and its 0/−1 levels 0.13 eV too high (12%). Against 46 measured levels of main-group defects in bulk crystals, placed in the middle of such stacks' channels, HSE06 gave a value for 43, and was 0.13 eV off on average (7% of the gap). That missed our marks, but beat predicting no change between like cases. Against 24 measured levels of transition metals placed likewise, HSE06 was 0.18 eV off on average (13% of the gap). That passed our check. Against 9 measured levels in insulators, which are less surely assigned, HSE06 gave a value for 7, and was 0.54 eV off on average (8% of the insulator's calculated gap), mostly too low. That missed our marks, but beat predicting no change between like cases. Against 36 measured valence offsets at insulators, HSE06 was 0.73 eV off on average (36% of their size), mostly too low. That missed our marks, but beat predicting no change between like cases. HSE06's isotropic hyperfine couplings were a median of 22% from 9 measured ones. That missed our marks, but beat predicting no change between like cases."], "members": [{"member": "5.5 Å into the amorphous HfO₂ from interface 1, monolayer MoS₂ under amorphous HfO₂ (started beside O188)", "note": "Its own record counts from the other face of monolayer MoS₂, whose edge differs by +0.00 eV in HSE06. In charge 0 the atoms ended in different forms in HSE06 and r²SCAN, so part of their difference is one of structure. In HSE06's charge −1 and −2 the stack has rebonded well beyond the defect, and an atom over 5 Å away has moved by over 1 Å. Its energy and levels include that rearrangement. In HSE06's charge −1 and −2 the added atom has displaced one of the stack's own, which leaves O153 as the interstitial. ", "HSE06": 0.97, "HISS": 1.17, "r²SCAN": 1.02}, {"member": "0.1 Å into the monolayer MoS₂ from interface 2, monolayer MoS₂ over amorphous HfO₂ (started beside O135)", "note": "In charge 0 the atoms ended in different forms in HSE06 and r²SCAN, so part of their difference is one of structure. In HSE06's charge +1 and 0 the whole sheet has slid along the film, as only so small a cell allows. That is in its energy. In HSE06's charge −2 one of the stack's own H atoms has left its bond (O97–H198), which makes another defect. Its energy and levels include that reaction. In HSE06's charge +2, +1 and 0 the added atom has displaced one of the stack's own, which leaves O136 as the interstitial. In HSE06's charge −2 the added atom has pushed one of the stack's own over 2 Å away. The place given is the added atom's, and the trap may lie several Å from it.", "HSE06": -0.86, "HISS": -0.72}], "agreement": {"margin": 0.05, "all methods": {"on_each_member's_sign": {"agree": 2, "disagree": 0}, "on_each_pair's_order": {"agree": 1, "disagree": 0}}, "HISS against HSE06": {"on_each_member's_sign": {"agree": 2, "disagree": 0}, "on_each_pair's_order": {"agree": 1, "disagree": 0}, "mean_difference": 0.17, "mean_absolute_difference_as_percent_of_the_mean_size": 18.6, "mean_absolute_difference_in_changes_between_members_as_percent_of_their_mean_size": 3.3}}}, {"quantity": "the level 0/−2, in eV over the valence edge of monolayer MoS₂", "methods_and_checks": ["Plane-wave PAW DFT, with waves that fade out about a cutoff of 510 eV and end at 561, the one k-point (¼, ¼, ¼) and 0.01 eV of Gaussian smearing. The meta-GGA r²SCAN and the screened hybrid HSE06 each relaxed all the atoms, at a fixed lattice. In this stack r²SCAN has rVV10 and HSE06 has D3(BJ), and the others have no dispersion. In the model that corrects for periodic images, the sheet has its bulk crystal's permittivities over one layer's spacing, and a further 0.6 Å of vacuum, with smoothed edges, parts it from the insulator on each side. That width was fitted to the far atoms' potentials in 58 charged states of such stacks with glasses, and in five with h-BN. Each cell is a periodic stack of 200 to 350 atoms or so, and a charge's images are corrected for in a model of layered dielectrics. Each charge has the lowest form that a search found near that site with the charge kept at the defect. Where a level lies outside the stack's gap, one of its charges is only metastable, and may lie several eV over a form that gives its carrier to the bands. A layer's band edges are calculated apart, in the same functional on a k-mesh, and lined up by the potential at its inner atoms. They are the bulk material's, and lack a thin layer's confinement, though a monolayer's are those of the lone sheet. A crystal's have r²SCAN's shift from spin–orbit coupling, which nothing else has, and a glass's lie in the tails of its bands. Against 10 measured levels of dangling bonds at Si and SiC under SiO₂, HSE06 was 0.58 eV off on average (28% of the gap). That failed our check, as it did no better between like cases than predicting no change. On Si its +1/0 levels were on average 0.31 eV too low (28%), and its 0/−1 levels 0.13 eV too high (12%). Against 46 measured levels of main-group defects in bulk crystals, placed in the middle of such stacks' channels, HSE06 gave a value for 43, and was 0.13 eV off on average (7% of the gap). That missed our marks, but beat predicting no change between like cases. Against 24 measured levels of transition metals placed likewise, HSE06 was 0.18 eV off on average (13% of the gap). That passed our check. Against 9 measured levels in insulators, which are less surely assigned, HSE06 gave a value for 7, and was 0.54 eV off on average (8% of the insulator's calculated gap), mostly too low. That missed our marks, but beat predicting no change between like cases. Against 36 measured valence offsets at insulators, HSE06 was 0.73 eV off on average (36% of their size), mostly too low. That missed our marks, but beat predicting no change between like cases. HSE06's isotropic hyperfine couplings were a median of 22% from 9 measured ones. That missed our marks, but beat predicting no change between like cases."], "members": [{"member": "in charge 0, 5.5 Å into the amorphous HfO₂ from interface 1, monolayer MoS₂ under amorphous HfO₂; in charge −2, 6.1 Å into the amorphous HfO₂ from interface 2, monolayer MoS₂ over amorphous HfO₂ (started beside O188)", "note": "Its own record counts from the other face of monolayer MoS₂, whose edge differs by +0.00 eV in HSE06. In charge 0 the atoms ended in different forms in HSE06 and r²SCAN, so part of their difference is one of structure. In HSE06's charge −1 and −2 the stack has rebonded well beyond the defect, and an atom over 5 Å away has moved by over 1 Å. Its energy and levels include that rearrangement. In HSE06's charge −1 and −2 the added atom has displaced one of the stack's own, which leaves O153 as the interstitial. ", "HSE06": 1.12, "HISS": 1.24, "TASK": 0.7, "r²SCAN": 0.68}, {"member": "in charge 0, 0.1 Å into the monolayer MoS₂ from interface 2, monolayer MoS₂ over amorphous HfO₂; in charge −2, 2.1 Å into the amorphous HfO₂ from interface 2, monolayer MoS₂ over amorphous HfO₂ (started beside O135)", "note": "In charge 0 the atoms ended in different forms in HSE06 and r²SCAN, so part of their difference is one of structure. In HSE06's charge +1 and 0 the whole sheet has slid along the film, as only so small a cell allows. That is in its energy. In HSE06's charge −2 one of the stack's own H atoms has left its bond (O97–H198), which makes another defect. Its energy and levels include that reaction. In HSE06's charge +2, +1 and 0 the added atom has displaced one of the stack's own, which leaves O136 as the interstitial. In HSE06's charge −2 the added atom has pushed one of the stack's own over 2 Å away. The place given is the added atom's, and the trap may lie several Å from it.", "HSE06": 1.95, "HISS": 2.09, "TASK": 1.88, "r²SCAN": 1.45}, {"member": "in charge 0, 0.2 Å into the monolayer MoS₂ from interface 2, monolayer MoS₂ over amorphous HfO₂; in charge −2, 1.6 Å into the amorphous HfO₂ from interface 2, monolayer MoS₂ over amorphous HfO₂ (started beside O149)", "note": "In HSE06's charge −2 one of the stack's own H atoms has left its bond (O97–H198), which makes another defect. Its energy and levels include that reaction.", "HSE06": 1.93, "HISS": 2.05, "TASK": 1.96, "r²SCAN": 1.45}, {"member": "in charge 0, 0.0 Å into the monolayer MoS₂ from interface 2, monolayer MoS₂ over amorphous HfO₂; in charge −2, 0.2 Å into the amorphous HfO₂ from interface 2, monolayer MoS₂ over amorphous HfO₂ (started beside O146)", "note": "In HSE06's charge 0, −1 and −2 the stack has rebonded well beyond the defect, and an atom over 5 Å away has moved by over 1 Å. Its energy and levels include that rearrangement. In HSE06's charge 0 and −1 the whole sheet has slid along the film, as only so small a cell allows. That is in its energy. A cell of twice the area moves HSE06's energy of charge −2 by +0.22 eV, so the values aren't converged to better than that. In HSE06's charge 0 and −1 the atoms that have moved or rebonded reach nearly or right across the cell, so that form may need its own periodic images. ", "HSE06": 1.99, "HISS": 2.05, "TASK": 2.03, "r²SCAN": 1.65}, {"member": "in charge 0, 0.0 Å into the monolayer MoS₂ from interface 2, monolayer MoS₂ over amorphous HfO₂; in charge −2, 0.2 Å into the amorphous HfO₂ from interface 2, monolayer MoS₂ over amorphous HfO₂ (started beside S14)", "note": "In HSE06's charge 0, −1 and −2 the stack has rebonded well beyond the defect, and an atom over 5 Å away has moved by over 1 Å. Its energy and levels include that rearrangement. In HSE06's charge 0 and −1 the whole sheet has slid along the film, as only so small a cell allows. That is in its energy. A cell of twice the area moves HSE06's energy of charge −2 by +0.22 eV, so the values aren't converged to better than that. In HSE06's charge 0 and −1 the atoms that have moved or rebonded reach nearly or right across the cell, so that form may need its own periodic images. ", "HSE06": 1.99, "HISS": 2.05, "TASK": 2.03, "r²SCAN": 1.65}], "agreement": {"margin": 0.05, "HISS against HSE06": {"on_each_member's_sign": {"agree": 5, "disagree": 0}, "on_each_pair's_order": {"agree": 4, "disagree": 0, "too_close_to_tell": 6}, "mean_difference": 0.1, "mean_absolute_difference_as_percent_of_the_mean_size": 5.6, "mean_absolute_difference_in_changes_between_members_as_percent_of_their_mean_size": 12.2}, "TASK against HSE06": {"on_each_member's_sign": {"agree": 5, "disagree": 0}, "on_each_pair's_order": {"agree": 6, "disagree": 0, "too_close_to_tell": 4}, "mean_difference": -0.076, "mean_absolute_difference_as_percent_of_the_mean_size": 6.7, "mean_absolute_difference_in_changes_between_members_as_percent_of_their_mean_size": 57.2}, "r²SCAN against HSE06": {"on_each_member's_sign": {"agree": 5, "disagree": 0}, "on_each_pair's_order": {"agree": 6, "disagree": 0, "too_close_to_tell": 4}, "mean_difference": -0.42, "mean_absolute_difference_as_percent_of_the_mean_size": 23.4, "mean_absolute_difference_in_changes_between_members_as_percent_of_their_mean_size": 25.6}}}, {"quantity": "the level 0/−1, in eV over the valence edge of monolayer MoS₂", "methods_and_checks": ["Plane-wave PAW DFT, with waves that fade out about a cutoff of 510 eV and end at 561, the one k-point (¼, ¼, ¼) and 0.01 eV of Gaussian smearing. The meta-GGA r²SCAN and the screened hybrid HSE06 each relaxed all the atoms, at a fixed lattice. In this stack r²SCAN has rVV10 and HSE06 has D3(BJ), and the others have no dispersion. In the model that corrects for periodic images, the sheet has its bulk crystal's permittivities over one layer's spacing, and a further 0.6 Å of vacuum, with smoothed edges, parts it from the insulator on each side. That width was fitted to the far atoms' potentials in 58 charged states of such stacks with glasses, and in five with h-BN. Each cell is a periodic stack of 200 to 350 atoms or so, and a charge's images are corrected for in a model of layered dielectrics. Each charge has the lowest form that a search found near that site with the charge kept at the defect. Where a level lies outside the stack's gap, one of its charges is only metastable, and may lie several eV over a form that gives its carrier to the bands. A layer's band edges are calculated apart, in the same functional on a k-mesh, and lined up by the potential at its inner atoms. They are the bulk material's, and lack a thin layer's confinement, though a monolayer's are those of the lone sheet. A crystal's have r²SCAN's shift from spin–orbit coupling, which nothing else has, and a glass's lie in the tails of its bands. Against 10 measured levels of dangling bonds at Si and SiC under SiO₂, HSE06 was 0.58 eV off on average (28% of the gap). That failed our check, as it did no better between like cases than predicting no change. On Si its +1/0 levels were on average 0.31 eV too low (28%), and its 0/−1 levels 0.13 eV too high (12%). Against 46 measured levels of main-group defects in bulk crystals, placed in the middle of such stacks' channels, HSE06 gave a value for 43, and was 0.13 eV off on average (7% of the gap). That missed our marks, but beat predicting no change between like cases. Against 24 measured levels of transition metals placed likewise, HSE06 was 0.18 eV off on average (13% of the gap). That passed our check. Against 9 measured levels in insulators, which are less surely assigned, HSE06 gave a value for 7, and was 0.54 eV off on average (8% of the insulator's calculated gap), mostly too low. That missed our marks, but beat predicting no change between like cases. Against 36 measured valence offsets at insulators, HSE06 was 0.73 eV off on average (36% of their size), mostly too low. That missed our marks, but beat predicting no change between like cases. HSE06's isotropic hyperfine couplings were a median of 22% from 9 measured ones. That missed our marks, but beat predicting no change between like cases."], "members": [{"member": "in charge 0, 5.5 Å into the amorphous HfO₂ from interface 1, monolayer MoS₂ under amorphous HfO₂; in charge −1, 6.1 Å into the amorphous HfO₂ from interface 2, monolayer MoS₂ over amorphous HfO₂ (started beside O188)", "note": "In HSE06 these two charges are never the lowest together. Its own record counts from the other face of monolayer MoS₂, whose edge differs by +0.00 eV in HSE06. In charge 0 the atoms ended in different forms in HSE06 and r²SCAN, so part of their difference is one of structure. In HSE06's charge −1 and −2 the stack has rebonded well beyond the defect, and an atom over 5 Å away has moved by over 1 Å. Its energy and levels include that rearrangement. In HSE06's charge −1 and −2 the added atom has displaced one of the stack's own, which leaves O153 as the interstitial. ", "HSE06": 1.3, "HISS": 1.49, "TASK": 0.86, "r²SCAN": 0.7}, {"member": "in charge 0, 0.1 Å into the monolayer MoS₂ from interface 2, monolayer MoS₂ over amorphous HfO₂; in charge −1, 1.8 Å into the amorphous HfO₂ from interface 2, monolayer MoS₂ over amorphous HfO₂ (started beside O135)", "note": "In HSE06 these two charges are never the lowest together. In charge 0 the atoms ended in different forms in HSE06 and r²SCAN, so part of their difference is one of structure. In HSE06's charge +1 and 0 the whole sheet has slid along the film, as only so small a cell allows. That is in its energy. In HSE06's charge −2 one of the stack's own H atoms has left its bond (O97–H198), which makes another defect. Its energy and levels include that reaction. In HSE06's charge +2, +1 and 0 the added atom has displaced one of the stack's own, which leaves O136 as the interstitial. In HSE06's charge −2 the added atom has pushed one of the stack's own over 2 Å away. The place given is the added atom's, and the trap may lie several Å from it."}, {"member": "in charge 0, 0.0 Å into the monolayer MoS₂ from interface 2, monolayer MoS₂ over amorphous HfO₂; in charge −1, 0.1 Å into the amorphous HfO₂ from interface 2, monolayer MoS₂ over amorphous HfO₂ (started beside O146)", "note": "In HSE06 these two charges are never the lowest together. In HSE06's charge 0, −1 and −2 the stack has rebonded well beyond the defect, and an atom over 5 Å away has moved by over 1 Å. Its energy and levels include that rearrangement. In HSE06's charge 0 and −1 the whole sheet has slid along the film, as only so small a cell allows. That is in its energy. A cell of twice the area moves HSE06's energy of charge −2 by +0.22 eV, so the values aren't converged to better than that. In HSE06's charge 0 and −1 the atoms that have moved or rebonded reach nearly or right across the cell, so that form may need its own periodic images. ", "HSE06": 2.03, "HISS": 2.1, "TASK": 1.97, "r²SCAN": 1.65}, {"member": "in charge 0, 0.0 Å into the monolayer MoS₂ from interface 2, monolayer MoS₂ over amorphous HfO₂; in charge −1, 0.1 Å into the amorphous HfO₂ from interface 2, monolayer MoS₂ over amorphous HfO₂ (started beside S14)", "note": "In HSE06 these two charges are never the lowest together. In HSE06's charge 0, −1 and −2 the stack has rebonded well beyond the defect, and an atom over 5 Å away has moved by over 1 Å. Its energy and levels include that rearrangement. In HSE06's charge 0 and −1 the whole sheet has slid along the film, as only so small a cell allows. That is in its energy. A cell of twice the area moves HSE06's energy of charge −2 by +0.22 eV, so the values aren't converged to better than that. In HSE06's charge 0 and −1 the atoms that have moved or rebonded reach nearly or right across the cell, so that form may need its own periodic images. ", "HSE06": 2.03, "HISS": 2.1, "TASK": 1.97, "r²SCAN": 1.65}, {"member": "in charge 0, 0.2 Å into the monolayer MoS₂ from interface 2, monolayer MoS₂ over amorphous HfO₂; in charge −1, 0.1 Å into the monolayer MoS₂ from interface 2, monolayer MoS₂ over amorphous HfO₂ (started beside O149)", "note": "In HSE06 these two charges are never the lowest together. In HSE06's charge −2 one of the stack's own H atoms has left its bond (O97–H198), which makes another defect. Its energy and levels include that reaction.", "HSE06": 2.11, "TASK": 2.1, "r²SCAN": 1.82}]}, {"quantity": "the formation energy of charge −2, in eV, with atoms exchanged with their elements and the Fermi level at the valence edge of monolayer MoS₂", "methods_and_checks": ["Plane-wave PAW DFT, with waves that fade out about a cutoff of 510 eV and end at 561, the one k-point (¼, ¼, ¼) and 0.01 eV of Gaussian smearing. The meta-GGA r²SCAN and the screened hybrid HSE06 each relaxed all the atoms, at a fixed lattice. In this stack r²SCAN has rVV10 and HSE06 has D3(BJ), and the others have no dispersion. In the model that corrects for periodic images, the sheet has its bulk crystal's permittivities over one layer's spacing, and a further 0.6 Å of vacuum, with smoothed edges, parts it from the insulator on each side. That width was fitted to the far atoms' potentials in 58 charged states of such stacks with glasses, and in five with h-BN. Each cell is a periodic stack of 200 to 350 atoms or so, and a charge's images are corrected for in a model of layered dielectrics. Each charge has the lowest form that a search found near that site with the charge kept at the defect. Where a level lies outside the stack's gap, one of its charges is only metastable, and may lie several eV over a form that gives its carrier to the bands. A layer's band edges are calculated apart, in the same functional on a k-mesh, and lined up by the potential at its inner atoms. They are the bulk material's, and lack a thin layer's confinement, though a monolayer's are those of the lone sheet. A crystal's have r²SCAN's shift from spin–orbit coupling, which nothing else has, and a glass's lie in the tails of its bands. Against 10 measured levels of dangling bonds at Si and SiC under SiO₂, HSE06 was 0.58 eV off on average (28% of the gap). That failed our check, as it did no better between like cases than predicting no change. On Si its +1/0 levels were on average 0.31 eV too low (28%), and its 0/−1 levels 0.13 eV too high (12%). Against 46 measured levels of main-group defects in bulk crystals, placed in the middle of such stacks' channels, HSE06 gave a value for 43, and was 0.13 eV off on average (7% of the gap). That missed our marks, but beat predicting no change between like cases. Against 24 measured levels of transition metals placed likewise, HSE06 was 0.18 eV off on average (13% of the gap). That passed our check. Against 9 measured levels in insulators, which are less surely assigned, HSE06 gave a value for 7, and was 0.54 eV off on average (8% of the insulator's calculated gap), mostly too low. That missed our marks, but beat predicting no change between like cases. Against 36 measured valence offsets at insulators, HSE06 was 0.73 eV off on average (36% of their size), mostly too low. That missed our marks, but beat predicting no change between like cases. HSE06's isotropic hyperfine couplings were a median of 22% from 9 measured ones. That missed our marks, but beat predicting no change between like cases."], "members": [{"member": "6.1 Å into the amorphous HfO₂ from interface 2, monolayer MoS₂ over amorphous HfO₂ (started beside O188)", "note": "Its own record counts from the other face of monolayer MoS₂, whose edge differs by +0.00 eV in HSE06. In charge 0 the atoms ended in different forms in HSE06 and r²SCAN, so part of their difference is one of structure. In HSE06's charge −1 and −2 the stack has rebonded well beyond the defect, and an atom over 5 Å away has moved by over 1 Å. Its energy and levels include that rearrangement. In HSE06's charge −1 and −2 the added atom has displaced one of the stack's own, which leaves O153 as the interstitial. ", "HSE06": 3.17, "HISS": 3.58, "r²SCAN": 2.15}, {"member": "2.1 Å into the amorphous HfO₂ from interface 2, monolayer MoS₂ over amorphous HfO₂ (started beside O135)", "note": "In charge 0 the atoms ended in different forms in HSE06 and r²SCAN, so part of their difference is one of structure. In HSE06's charge +1 and 0 the whole sheet has slid along the film, as only so small a cell allows. That is in its energy. In HSE06's charge −2 one of the stack's own H atoms has left its bond (O97–H198), which makes another defect. Its energy and levels include that reaction. In HSE06's charge +2, +1 and 0 the added atom has displaced one of the stack's own, which leaves O136 as the interstitial. In HSE06's charge −2 the added atom has pushed one of the stack's own over 2 Å away. The place given is the added atom's, and the trap may lie several Å from it.", "HSE06": 3.15, "HISS": 3.58, "r²SCAN": 2.06}, {"member": "1.6 Å into the amorphous HfO₂ from interface 2, monolayer MoS₂ over amorphous HfO₂ (started beside O149)", "note": "In HSE06's charge −2 one of the stack's own H atoms has left its bond (O97–H198), which makes another defect. Its energy and levels include that reaction.", "HSE06": 3.16, "HISS": 3.59, "r²SCAN": 2.07}, {"member": "0.2 Å into the amorphous HfO₂ from interface 2, monolayer MoS₂ over amorphous HfO₂ (started beside O146)", "note": "In HSE06's charge 0, −1 and −2 the stack has rebonded well beyond the defect, and an atom over 5 Å away has moved by over 1 Å. Its energy and levels include that rearrangement. In HSE06's charge 0 and −1 the whole sheet has slid along the film, as only so small a cell allows. That is in its energy. A cell of twice the area moves HSE06's energy of charge −2 by +0.22 eV, so the values aren't converged to better than that. In HSE06's charge 0 and −1 the atoms that have moved or rebonded reach nearly or right across the cell, so that form may need its own periodic images. ", "HSE06": 3.02, "HISS": 3.42, "r²SCAN": 2.25}, {"member": "0.2 Å into the amorphous HfO₂ from interface 2, monolayer MoS₂ over amorphous HfO₂ (started beside S14)", "note": "In HSE06's charge 0, −1 and −2 the stack has rebonded well beyond the defect, and an atom over 5 Å away has moved by over 1 Å. Its energy and levels include that rearrangement. In HSE06's charge 0 and −1 the whole sheet has slid along the film, as only so small a cell allows. That is in its energy. A cell of twice the area moves HSE06's energy of charge −2 by +0.22 eV, so the values aren't converged to better than that. In HSE06's charge 0 and −1 the atoms that have moved or rebonded reach nearly or right across the cell, so that form may need its own periodic images. ", "HSE06": 3.02, "HISS": 3.42, "r²SCAN": 2.25}], "agreement": {"margin": 0.05, "all methods": {"on_each_member's_sign": {"agree": 5, "disagree": 0}, "on_each_pair's_order": {"agree": 0, "disagree": 6, "too_close_to_tell": 4}}, "HISS against HSE06": {"on_each_member's_sign": {"agree": 5, "disagree": 0}, "on_each_pair's_order": {"agree": 6, "disagree": 0, "too_close_to_tell": 4}, "mean_difference": 0.414, "mean_absolute_difference_as_percent_of_the_mean_size": 13.3, "mean_absolute_difference_in_changes_between_members_as_percent_of_their_mean_size": 20.5}, "r²SCAN against HSE06": {"on_each_member's_sign": {"agree": 5, "disagree": 0}, "on_each_pair's_order": {"agree": 0, "disagree": 6, "too_close_to_tell": 4}, "mean_difference": -0.948, "mean_absolute_difference_as_percent_of_the_mean_size": 30.5, "mean_absolute_difference_in_changes_between_members_as_percent_of_their_mean_size": 218.2}}}, {"quantity": "the level −1/−2, in eV over the valence edge of monolayer MoS₂", "methods_and_checks": ["Plane-wave PAW DFT, with waves that fade out about a cutoff of 510 eV and end at 561, the one k-point (¼, ¼, ¼) and 0.01 eV of Gaussian smearing. The meta-GGA r²SCAN and the screened hybrid HSE06 each relaxed all the atoms, at a fixed lattice. In this stack r²SCAN has rVV10 and HSE06 has D3(BJ), and the others have no dispersion. In the model that corrects for periodic images, the sheet has its bulk crystal's permittivities over one layer's spacing, and a further 0.6 Å of vacuum, with smoothed edges, parts it from the insulator on each side. That width was fitted to the far atoms' potentials in 58 charged states of such stacks with glasses, and in five with h-BN. Each cell is a periodic stack of 200 to 350 atoms or so, and a charge's images are corrected for in a model of layered dielectrics. Each charge has the lowest form that a search found near that site with the charge kept at the defect. Where a level lies outside the stack's gap, one of its charges is only metastable, and may lie several eV over a form that gives its carrier to the bands. A layer's band edges are calculated apart, in the same functional on a k-mesh, and lined up by the potential at its inner atoms. They are the bulk material's, and lack a thin layer's confinement, though a monolayer's are those of the lone sheet. A crystal's have r²SCAN's shift from spin–orbit coupling, which nothing else has, and a glass's lie in the tails of its bands. Against 10 measured levels of dangling bonds at Si and SiC under SiO₂, HSE06 was 0.58 eV off on average (28% of the gap). That failed our check, as it did no better between like cases than predicting no change. On Si its +1/0 levels were on average 0.31 eV too low (28%), and its 0/−1 levels 0.13 eV too high (12%). Against 46 measured levels of main-group defects in bulk crystals, placed in the middle of such stacks' channels, HSE06 gave a value for 43, and was 0.13 eV off on average (7% of the gap). That missed our marks, but beat predicting no change between like cases. Against 24 measured levels of transition metals placed likewise, HSE06 was 0.18 eV off on average (13% of the gap). That passed our check. Against 9 measured levels in insulators, which are less surely assigned, HSE06 gave a value for 7, and was 0.54 eV off on average (8% of the insulator's calculated gap), mostly too low. That missed our marks, but beat predicting no change between like cases. Against 36 measured valence offsets at insulators, HSE06 was 0.73 eV off on average (36% of their size), mostly too low. That missed our marks, but beat predicting no change between like cases. HSE06's isotropic hyperfine couplings were a median of 22% from 9 measured ones. That missed our marks, but beat predicting no change between like cases."], "members": [{"member": "in charge −1, 6.1 Å into the amorphous HfO₂ from interface 2, monolayer MoS₂ over amorphous HfO₂; in charge −2, 6.1 Å into the amorphous HfO₂ from interface 2, monolayer MoS₂ over amorphous HfO₂ (started beside O188)", "note": "In HSE06 these two charges are never the lowest together. Its own record counts from the other face of monolayer MoS₂, whose edge differs by +0.00 eV in HSE06. In charge 0 the atoms ended in different forms in HSE06 and r²SCAN, so part of their difference is one of structure. In HSE06's charge −1 and −2 the stack has rebonded well beyond the defect, and an atom over 5 Å away has moved by over 1 Å. Its energy and levels include that rearrangement. In HSE06's charge −1 and −2 the added atom has displaced one of the stack's own, which leaves O153 as the interstitial. ", "HSE06": 0.94, "HISS": 0.99, "TASK": 0.55, "r²SCAN": 0.66}, {"member": "in charge −1, 1.8 Å into the amorphous HfO₂ from interface 2, monolayer MoS₂ over amorphous HfO₂; in charge −2, 2.1 Å into the amorphous HfO₂ from interface 2, monolayer MoS₂ over amorphous HfO₂ (started beside O135)", "note": "In HSE06 these two charges are never the lowest together. In charge 0 the atoms ended in different forms in HSE06 and r²SCAN, so part of their difference is one of structure. In HSE06's charge +1 and 0 the whole sheet has slid along the film, as only so small a cell allows. That is in its energy. In HSE06's charge −2 one of the stack's own H atoms has left its bond (O97–H198), which makes another defect. Its energy and levels include that reaction. In HSE06's charge +2, +1 and 0 the added atom has displaced one of the stack's own, which leaves O136 as the interstitial. In HSE06's charge −2 the added atom has pushed one of the stack's own over 2 Å away. The place given is the added atom's, and the trap may lie several Å from it."}, {"member": "in charge −1, 0.1 Å into the monolayer MoS₂ from interface 2, monolayer MoS₂ over amorphous HfO₂; in charge −2, 1.6 Å into the amorphous HfO₂ from interface 2, monolayer MoS₂ over amorphous HfO₂ (started beside O149)", "note": "In HSE06 these two charges are never the lowest together. In HSE06's charge −2 one of the stack's own H atoms has left its bond (O97–H198), which makes another defect. Its energy and levels include that reaction.", "HSE06": 1.75, "TASK": 1.81, "r²SCAN": 1.09}, {"member": "in charge −1, 0.1 Å into the amorphous HfO₂ from interface 2, monolayer MoS₂ over amorphous HfO₂; in charge −2, 0.2 Å into the amorphous HfO₂ from interface 2, monolayer MoS₂ over amorphous HfO₂ (started beside O146)", "note": "In HSE06 these two charges are never the lowest together. In HSE06's charge 0, −1 and −2 the stack has rebonded well beyond the defect, and an atom over 5 Å away has moved by over 1 Å. Its energy and levels include that rearrangement. In HSE06's charge 0 and −1 the whole sheet has slid along the film, as only so small a cell allows. That is in its energy. A cell of twice the area moves HSE06's energy of charge −2 by +0.22 eV, so the values aren't converged to better than that. In HSE06's charge 0 and −1 the atoms that have moved or rebonded reach nearly or right across the cell, so that form may need its own periodic images. ", "HSE06": 1.94, "HISS": 2.0, "TASK": 2.1, "r²SCAN": 1.65}, {"member": "in charge −1, 0.1 Å into the amorphous HfO₂ from interface 2, monolayer MoS₂ over amorphous HfO₂; in charge −2, 0.2 Å into the amorphous HfO₂ from interface 2, monolayer MoS₂ over amorphous HfO₂ (started beside S14)", "note": "In HSE06 these two charges are never the lowest together. In HSE06's charge 0, −1 and −2 the stack has rebonded well beyond the defect, and an atom over 5 Å away has moved by over 1 Å. Its energy and levels include that rearrangement. In HSE06's charge 0 and −1 the whole sheet has slid along the film, as only so small a cell allows. That is in its energy. A cell of twice the area moves HSE06's energy of charge −2 by +0.22 eV, so the values aren't converged to better than that. In HSE06's charge 0 and −1 the atoms that have moved or rebonded reach nearly or right across the cell, so that form may need its own periodic images. ", "HSE06": 1.95, "HISS": 2.0, "TASK": 2.1, "r²SCAN": 1.65}]}, {"quantity": "the formation energy of charge −1, in eV, with atoms exchanged with their elements and the Fermi level at the valence edge of monolayer MoS₂", "methods_and_checks": ["Plane-wave PAW DFT, with waves that fade out about a cutoff of 510 eV and end at 561, the one k-point (¼, ¼, ¼) and 0.01 eV of Gaussian smearing. The meta-GGA r²SCAN and the screened hybrid HSE06 each relaxed all the atoms, at a fixed lattice. In this stack r²SCAN has rVV10 and HSE06 has D3(BJ), and the others have no dispersion. In the model that corrects for periodic images, the sheet has its bulk crystal's permittivities over one layer's spacing, and a further 0.6 Å of vacuum, with smoothed edges, parts it from the insulator on each side. That width was fitted to the far atoms' potentials in 58 charged states of such stacks with glasses, and in five with h-BN. Each cell is a periodic stack of 200 to 350 atoms or so, and a charge's images are corrected for in a model of layered dielectrics. Each charge has the lowest form that a search found near that site with the charge kept at the defect. Where a level lies outside the stack's gap, one of its charges is only metastable, and may lie several eV over a form that gives its carrier to the bands. A layer's band edges are calculated apart, in the same functional on a k-mesh, and lined up by the potential at its inner atoms. They are the bulk material's, and lack a thin layer's confinement, though a monolayer's are those of the lone sheet. A crystal's have r²SCAN's shift from spin–orbit coupling, which nothing else has, and a glass's lie in the tails of its bands. Against 10 measured levels of dangling bonds at Si and SiC under SiO₂, HSE06 was 0.58 eV off on average (28% of the gap). That failed our check, as it did no better between like cases than predicting no change. On Si its +1/0 levels were on average 0.31 eV too low (28%), and its 0/−1 levels 0.13 eV too high (12%). Against 46 measured levels of main-group defects in bulk crystals, placed in the middle of such stacks' channels, HSE06 gave a value for 43, and was 0.13 eV off on average (7% of the gap). That missed our marks, but beat predicting no change between like cases. Against 24 measured levels of transition metals placed likewise, HSE06 was 0.18 eV off on average (13% of the gap). That passed our check. Against 9 measured levels in insulators, which are less surely assigned, HSE06 gave a value for 7, and was 0.54 eV off on average (8% of the insulator's calculated gap), mostly too low. That missed our marks, but beat predicting no change between like cases. Against 36 measured valence offsets at insulators, HSE06 was 0.73 eV off on average (36% of their size), mostly too low. That missed our marks, but beat predicting no change between like cases. HSE06's isotropic hyperfine couplings were a median of 22% from 9 measured ones. That missed our marks, but beat predicting no change between like cases."], "members": [{"member": "6.1 Å into the amorphous HfO₂ from interface 2, monolayer MoS₂ over amorphous HfO₂ (started beside O188)", "note": "Its own record counts from the other face of monolayer MoS₂, whose edge differs by +0.00 eV in HSE06. In charge 0 the atoms ended in different forms in HSE06 and r²SCAN, so part of their difference is one of structure. In HSE06's charge −1 and −2 the stack has rebonded well beyond the defect, and an atom over 5 Å away has moved by over 1 Å. Its energy and levels include that rearrangement. In HSE06's charge −1 and −2 the added atom has displaced one of the stack's own, which leaves O153 as the interstitial. ", "HSE06": 2.23, "r²SCAN": 1.5}, {"member": "1.8 Å into the amorphous HfO₂ from interface 2, monolayer MoS₂ over amorphous HfO₂ (started beside O135)", "note": "In charge 0 the atoms ended in different forms in HSE06 and r²SCAN, so part of their difference is one of structure. In HSE06's charge +1 and 0 the whole sheet has slid along the film, as only so small a cell allows. That is in its energy. In HSE06's charge −2 one of the stack's own H atoms has left its bond (O97–H198), which makes another defect. Its energy and levels include that reaction. In HSE06's charge +2, +1 and 0 the added atom has displaced one of the stack's own, which leaves O136 as the interstitial. In HSE06's charge −2 the added atom has pushed one of the stack's own over 2 Å away. The place given is the added atom's, and the trap may lie several Å from it."}, {"member": "0.1 Å into the amorphous HfO₂ from interface 2, monolayer MoS₂ over amorphous HfO₂ (started beside O146)", "note": "In HSE06's charge 0, −1 and −2 the stack has rebonded well beyond the defect, and an atom over 5 Å away has moved by over 1 Å. Its energy and levels include that rearrangement. In HSE06's charge 0 and −1 the whole sheet has slid along the film, as only so small a cell allows. That is in its energy. A cell of twice the area moves HSE06's energy of charge −2 by +0.22 eV, so the values aren't converged to better than that. In HSE06's charge 0 and −1 the atoms that have moved or rebonded reach nearly or right across the cell, so that form may need its own periodic images. ", "HSE06": 1.08, "HISS": 1.42, "r²SCAN": 0.6}, {"member": "0.1 Å into the amorphous HfO₂ from interface 2, monolayer MoS₂ over amorphous HfO₂ (started beside S14)", "note": "In HSE06's charge 0, −1 and −2 the stack has rebonded well beyond the defect, and an atom over 5 Å away has moved by over 1 Å. Its energy and levels include that rearrangement. In HSE06's charge 0 and −1 the whole sheet has slid along the film, as only so small a cell allows. That is in its energy. A cell of twice the area moves HSE06's energy of charge −2 by +0.22 eV, so the values aren't converged to better than that. In HSE06's charge 0 and −1 the atoms that have moved or rebonded reach nearly or right across the cell, so that form may need its own periodic images. ", "HSE06": 1.08, "HISS": 1.42, "r²SCAN": 0.6}, {"member": "0.1 Å into the monolayer MoS₂ from interface 2, monolayer MoS₂ over amorphous HfO₂ (started beside O149)", "note": "In HSE06's charge −2 one of the stack's own H atoms has left its bond (O97–H198), which makes another defect. Its energy and levels include that reaction.", "HSE06": 1.4, "r²SCAN": 0.98}]}]}